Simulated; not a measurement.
{"conductor": "Pd2Al3 (D513)", "space_group": "P-3m1 (164)", "shape": "a free-standing wire along [0001]", "atoms_in_the_bare_cut's_repeat": "Al3Pd2", "nominal_diameter_nm_at_r²SCAN's_lattice": 0.44, "series": ["The wires of Pd2Al3 (D513) along [0001]"], "about": "The ballistic conductance counts the channels that are open along the current, with the atoms at rest. It's the most that this perfect periodic structure could pass, with ideal contacts, and isn't a resistivity: a real line conducts far less once it's longer than a mean free path, and roughness can scatter its surface's states most.", "method": "Plane-wave PAW DFT in VASP, in r²SCAN, PBEsol, RPBE and PBEsol+SOC, at 450 eV, with the datasets Al and Pd, about 11 Å of vacuum and no dipole correction. The structure is r²SCAN's, and in PBEsol and RPBE it's scaled evenly to that method's own bulk volume, without being relaxed again. PBEsol+SOC adds spin–orbit coupling to PBEsol's converged potential, without further self-consistency. The self-consistent run, which gives the work function, has a Gaussian smearing of 0.06 eV, and k-points that span 60 Å or more. In its fixed potential we took the bands and their slopes at 49 k-points in r²SCAN, on a mesh that is 10 times as fine near the Fermi level. Our own script then continued each level linearly across its cell of that mesh, found the chemical potential at 300 K, and averaged the number of open channels over the electrons' energies. The bulk's values are calculated likewise, along the same direction. The nominal diameter and cross-section are those of a cylinder that holds the conductor's atoms at the bulk's mean volume for an atom. The excess energy is at 0 K, over as much of the bulk crystal as its atoms make. 1 fΩ m² is 10⁻¹⁵ Ω m², and one quantum is 77.5 µS.", "structure_found_by": "Of the round cuts of about this diameter through the crystal, we took the one that breaks the fewest bonds for its girth and keeps near the formula, by a count of bonds and not by DFT. It keeps r²SCAN's bulk lattice along its axis, in the shortest repeat. PBEsol relaxed all its atoms, both as cut and from a shaken start with no symmetry. The shaken one ended no lower, to within 4 meV, so r²SCAN then relaxed the other. Longer repeats and other packings weren't searched, so it needn't be the lowest form, and a real wire might reconstruct or break up. r²SCAN's relaxation has 0.1 eV of smearing, and k-points that span 80 Å or more. With those it also tried a start with parallel moments and one with mixed signs. No moment of 0.1 μB stayed that lowers the cell by 3 meV, so the final runs start with no spin. r²SCAN was also searched again with its final run's settings, from parallel and mixed moments, and the lowest settled state is taken if it's over 3 meV lower, in that method alone and with no further relaxation.", "tests": "Our sums gave free electrons' exact conductance within 1% in one, two and three dimensions, but they can miscount at a node or a small gap, usually upwards, unless the mesh there is very fine. Several metals' bulk conductances are within about 1% of those that a second code, our DFT code, gave by another method, and CoSi's and CuAl2's within 3%. A finer mesh moved most tested bulks' by at most about 1%. In six wires, of Cu, Ru, Mo, NiAl, CoSi and NbAs, a cutoff of 600 eV, 5 Å more vacuum or denser k-points in the self-consistent run moved r²SCAN's conductance by at most 1.3%, its excess energy by 0.2% and its work function by 0.09 eV (2%). Two other settings matter more. ", "lab_check": "The conductance hasn't been checked against measurements. The work functions missed our check, on 24 clean faces of ten elements, in films of 1.5 nm or more, against Derry, Kern and Worth's recommended values (as arXiv:1902.07811 quotes them). On average r²SCAN's were 0.28 eV (5.9%) off, PBEsol's 0.20 eV (4.2%) and RPBE's 0.41 eV (8.7%), mostly too low, where our mark was 5%. Their changes between faces were 38 to 43% off, against a mark of 35%, though about 89% had the right sign.", "doubts": ["Some of these results are doubtful; see the notes after them."], "results": {"r²SCAN": {"ballistic_conductance_along": {"[0001]": {"in_quanta_of_2e2_over_h": 1.15, "per_area_of_the_cross_section_per_fOhm_m2": 0.577, "the_bulk's_per_fOhm_m2": 0.435, "over_the_bulk's": 1.33, "quanta_with_the_chemical_potential_shifted_by_eV": {"-0.2": 1.61, "-0.1": 1.04, "+0.1": 1.86, "+0.2": 1.84}, "conductivity_over_the_bulk's_if_all_states_had_one_lifetime": 0.97}}, "density_of_states_at_the_chemical_potential_per_eV_and_atom_of_the_conductor": 0.273, "the_bulk's_density_of_states": 0.22, "work_function_eV": 4.2, "excess_energy_eV_per_atom": 1.485, "excess_energy_per_nominal_surface_J_m2": 1.66}, "PBEsol": {"lengths_scaled_by": 0.9976, "ballistic_conductance_along": {"[0001]": {"in_quanta_of_2e2_over_h": 1.28, "per_area_of_the_cross_section_per_fOhm_m2": 0.645, "the_bulk's_per_fOhm_m2": 0.46, "over_the_bulk's": 1.4, "quanta_with_the_chemical_potential_shifted_by_eV": {"-0.2": 1.78, "-0.1": 1.08, "+0.1": 1.91, "+0.2": 1.85}, "conductivity_over_the_bulk's_if_all_states_had_one_lifetime": 1.08}}, "density_of_states_at_the_chemical_potential_per_eV_and_atom_of_the_conductor": 0.305, "the_bulk's_density_of_states": 0.239, "work_function_eV": 4.17, "excess_energy_eV_per_atom": 1.529, "excess_energy_per_nominal_surface_J_m2": 1.72}, "RPBE": {"lengths_scaled_by": 1.014, "ballistic_conductance_along": {"[0001]": {"in_quanta_of_2e2_over_h": 1.32, "per_area_of_the_cross_section_per_fOhm_m2": 0.645, "the_bulk's_per_fOhm_m2": 0.456, "over_the_bulk's": 1.41, "quanta_with_the_chemical_potential_shifted_by_eV": {"-0.2": 1.92, "-0.1": 1.25, "+0.1": 1.92, "+0.2": 1.84}, "conductivity_over_the_bulk's_if_all_states_had_one_lifetime": 1.09}}, "density_of_states_at_the_chemical_potential_per_eV_and_atom_of_the_conductor": 0.322, "the_bulk's_density_of_states": 0.251, "work_function_eV": 4.07, "excess_energy_eV_per_atom": 1.177, "excess_energy_per_nominal_surface_J_m2": 1.28}, "PBEsol+SOC": {"lengths_scaled_by": 0.9976, "ballistic_conductance_along": {"[0001]": {"in_quanta_of_2e2_over_h": 1.25, "per_area_of_the_cross_section_per_fOhm_m2": 0.629, "the_bulk's_per_fOhm_m2": 0.449, "over_the_bulk's": 1.4, "quanta_with_the_chemical_potential_shifted_by_eV": {"-0.2": 1.73, "-0.1": 1.06, "+0.1": 1.9, "+0.2": 1.85}, "conductivity_over_the_bulk's_if_all_states_had_one_lifetime": 1.1}}, "density_of_states_at_the_chemical_potential_per_eV_and_atom_of_the_conductor": 0.302, "the_bulk's_density_of_states": 0.239}}, "agreement_on_the_conductance_per_area": {"[0001]": {"range_across_methods_as_percent_of_their_mean": 11, "it_is": "above the bulk's in every method"}}, "inside_the_wire": {"about": "In r²SCAN. The shares of the conductance along [0001] weigh each state by its projections on the atoms' spheres, which favour d orbitals.", "a_bond_joins_atoms_of_the_ideal_cut_within_A": 3.08, "percent_of_the_bulk's_bonds_lost": 57, "mean_change_in_a_bond's_length_percent": -3.3, "widest_distance_across_between_nuclei_A": 2.6, "percent_of_atoms_that_lost_a_bond": 100, "percent_of_the_conductance_on_those": 100}, "structure_in_r²SCAN": {"repeat_A": [[5.1589, 0.0, 0.0]], "currents'_directions": {"[0001]": [1.0, 0.0, 0.0]}, "atoms_A": [["Al", 0.0, 4.349, 4.936], ["Al", 1.637, 4.241, 7.143], ["Pd", 4.216, 4.582, 7.131], ["Al", 3.522, 2.493, 6.134], ["Pd", 0.943, 2.335, 5.833]]}, "notes_on_the_results": {"doubts": ["In r²SCAN and PBEsol+SOC the conductance changes by over half within 0.1 eV of the chemical potential, so a small error in the levels would move it much."]}, "run_times": ["r²SCAN relaxation of a bulk crystal, in VASP, 2 runs (5 atoms): 88 to 93 s each on 16 vCPUs (AMD EPYC, Intel Xeon).", "r²SCAN bands of a bulk crystal, in VASP (5 atoms): 320 s on 32 vCPUs (AMD EPYC).", "PBEsol relaxation of a bulk crystal, in VASP, 2 runs (5 atoms): 19 to 89 s each on 16 vCPUs (AMD EPYC).", "PBEsol bands of a bulk crystal, in VASP (5 atoms): 315 s on 32 vCPUs (Intel Xeon).", "RPBE relaxation of a bulk crystal, in VASP, 2 runs (5 atoms): 21 to 83 s each on 16 vCPUs (AMD EPYC).", "RPBE bands of a bulk crystal, in VASP (5 atoms): 164 s on 32 vCPUs (AMD EPYC).", "PBEsol bands with spin–orbit coupling of a bulk crystal, in VASP (5 atoms): 662 s on 32 vCPUs (AMD EPYC).", "PBEsol relaxation of a wire, in VASP, 2 runs (5 atoms): 56 s each on 16 vCPUs (AMD EPYC).", "r²SCAN relaxation of a wire, in VASP (5 atoms): 228 s on 16 vCPUs (AMD EPYC).", "r²SCAN single point of a wire, in VASP, 4 runs (5 atoms): 108 to 218 s each on 16 vCPUs (AMD EPYC).", "r²SCAN bands of a wire, in VASP (5 atoms): 367 s on 16 vCPUs (Intel Xeon).", "r²SCAN single point of a bulk crystal, in VASP (5 atoms): 92 s on 16 vCPUs (AMD EPYC).", "PBEsol bands of a wire, in VASP (5 atoms): 110 s on 16 vCPUs (Intel Xeon).", "PBEsol single point of a bulk crystal, in VASP (5 atoms): 52 s on 16 vCPUs (AMD EPYC).", "RPBE bands of a wire, in VASP (5 atoms): 129 s on 16 vCPUs (AMD EPYC).", "RPBE single point of a bulk crystal, in VASP (5 atoms): 43 s on 16 vCPUs (AMD EPYC).", "PBEsol bands with spin–orbit coupling of a wire, in VASP (5 atoms): 514 s on 16 vCPUs (AMD EPYC)."]}